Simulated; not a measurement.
{"material": "P4/mbm V₃B₂(110) on C2/m CuAl(001)", "family": "joints between two conductors", "design": {"substrate": "CuAl", "film": "V3B2", "fit": 1}, "method": "One abrupt interface between two stoichiometric slabs in vacuum, at 0 K, with the film strained to the substrate. Indices are on the axes of each space group's standard setting. Each crystal was relaxed beforehand in r²SCAN+rVV10 in VASP. The learned potential PET-MAD ranked its faces and endings, and with D3 chose the arrangement, and but for magnetic metals and some other magnets set the film's thinning and inner displacements and each slab's far face, which DFT holds as they are. r²SCAN+rVV10 in our DFT code (PAW, 480 eV, dipole correction) relaxed up to 6 Å on each side of the interface, and the same atoms of each slab alone, for up to three pairs of endings. The values are those of the pair with the highest work of separation less the cost of its two cuts, which is the potential's less what the bare slabs gain in DFT.", "check_against_measurements": {"summary": "The works were compared with published values for 30 pairs. The 6 pairs of solid elements, whose values rest on estimated surface energies, were 0.27 J/m² off (root mean square), but the 24 of a metal on a carbide, nitride or boride, mostly measured as liquid drops and then raised by 28% (the median by which the solid metals' calculated surface energies exceed their liquids' measured surface tensions), were 1.3 J/m² too high on average, and their differences hardly beat predicting none (1.15 against 1.26 J/m²). The work functions of 41 faces, nearly all of elements, were 0.31 eV off, and 0.11 eV too low on average. Works between other compounds, and the distance, are unchecked. About a fifth of the library was added after this comparison: most of its magnets, ordered alloys and semimetals, every crystal of over 24 atoms, and those with Pr, Nd or a noble gas.", "properties": {"work of separation": {"bar": "missed, with an error in a change of 1.18 J/m², against a bar of 0.45 and 1.44 for predicting no change", "least_change_taken_as_resolved": "1.45 J/m²"}, "contact potential": {"bar": "missed, with an error in a change of 0.41 eV, against a bar of 0.30 and 0.82 for predicting no change", "least_change_taken_as_resolved": "0.45 eV"}}}, "warnings": ["Nothing tests how far the two crystals would react in time, or whether this interface could be grown. Other faces, endings or oxygen contents can give very different values."], "caution": "Some of these results are doubtful; see the notes after them.", "substrate": {"formula": "CuAl", "space_group": "C2/m", "lattice_lengths_A": [11.932, 4.062, 6.834], "face": "(001)", "cells_in_the_ending": 1, "outer_planes_before_relaxing": "Cu₂, Al₂ at 1.4 Å, Al at 1.7 Å, Cu₂ at 3.0 Å", "on_the_relaxed_bare_face": "each element's outermost atom lies at a depth of 0.0 Å for Cu and 1.1 Å for Al", "bare_work_function_eV": 4.49}, "film": {"formula": "V3B2", "space_group": "P4/mbm", "lattice_lengths_A": [5.698, 5.698, 3.003], "face": "(110)", "cells_in_the_ending": 1, "outer_planes_before_relaxing": "V, V₂ at 0.6 Å, V at 1.2 Å, B at 1.7 Å", "on_the_relaxed_bare_face": "each element's outermost atom lies at a depth of 0.0 Å for V and 1.6 Å for B", "note": "The lattice lengths are the unstrained crystal's, and the bare levels the strained film's.", "bare_work_function_eV": 4.96}, "fit": "4 cells of V₃B₂(110) on 4 of CuAl(001), with [1-10] along [010], in 96.9 Å² and 240 atoms; the film is strained by +0.8% and −0.7% in the plane and +0.0% along its normal", "values": {"work_of_separation_J_per_m2": 4.1, "shortest_distance_across_A": 2.45, "contact_potential_eV": 0.48}, "standard_errors": {"work_of_separation_J_per_m2": 0.04, "contact_potential_eV": 0.51, "shortest_distance_across_A": 0.2}, "definitions": {"work_of_separation_J_per_m2": "The energy to part the interface into two relaxed slabs, with the film still strained.", "shortest_distance_across_A": "The shortest distance between an atom of the substrate and one of the film.", "contact_potential_eV": "The film's work function less the substrate's, on the bare faces that join.", "standard_errors": "Rough allowances for tied endings, a field in a slab, charge in r²SCAN's bands or a semimetal's gap on the k-mesh. They aren't statistical, and leave out the method's own error."}, "search": ["the learned potential PET-MAD, with D3's dispersion, relaxed 72 placings of 9 pairs of endings, and has a work of separation of 4.44 J/m² for this one", "CuAl ends, before relaxing and in one cell of its face, in Cu₂, Al₂ at 1.4 Å, Al at 1.7 Å, Cu₂ at 3.0 Å", "V₃B₂ ends, before relaxing and in one cell of its face, in V, V₂ at 0.6 Å, V at 1.2 Å, B at 1.7 Å"], "other_endings": ["in the same DFT with V₃B₂ ending in V, V at 0.6 Å, B at 1.1 Å, V₂B₂ at 2.0 Å (the cut goes through a plane of V₂, and leaves it partly filled, with V), which ranks 0.07 J/m² behind: contact potential −0.54 eV and work of separation 4.18 J/m², with a bare work function of 3.94 eV for V₃B₂ and B–Cu nearest across (its joined cell's furthest atom, of Cu, moved 2.37 Å; less sure, for a rearranged joined cell and the start of a reaction or of mixing)", "in the same DFT with CuAl ending in CuAl₂, Cu₂ at 1.3 Å, Al₂ at 2.7 Å, which ranks 0.08 J/m² behind: contact potential +0.95 eV and work of separation 4.02 J/m², with a bare work function of 4.02 eV for CuAl and V–Cu nearest across (its joined cell's furthest atom, of Cu, moved 1.63 Å; less sure, for a rearranged joined cell)", "another pair of endings ties with the first, in this ranking or in the potential's alone, so its values could have come first"], "bonding": "shortest distance across 2.45 Å (V–Cu, the film's atom first); contacts within 1.17 times their covalent radii and 0.7 Å of both atoms' shortest: V–Cu 30.9 per nm² at 2.45–3.06 Å, V–Al 26.8 per nm² at 2.61–3.06 Å", "structure": {"cell_A": [[-8.124, 0.0, 0.0], [0.0, -11.932, 0.0], [0.0, 0.0, 40.96]], "symbols": "Al Cu Al Cu Cu Al Al Al Cu Cu Al Cu Al Cu Cu Al Al Al Cu Cu Al Cu Al Cu Cu Al Al Al Cu Cu Al Cu Al Cu Cu Al Al Al Cu Cu Al Cu Al Cu Cu Al Al Al Cu Cu Al Cu Al Cu Cu Al Al Al Cu Cu Al Cu Al Cu Cu Al Al Al Cu Cu Al Cu Al Cu Cu Al Al Al Cu Cu Al Cu Al Cu Cu Al Al Al Cu Cu Al Cu Al Cu Cu Al Al Al Cu Cu Al Cu Al Cu Cu Al Al Al Cu Cu Al Cu Al Cu Cu Al Al Al Cu Cu B V V B B B V V V V B V V B B B V V V V B V V B B B V V V V B V V B B B V V V V B V V B B B V V V V B V V B B B V V V V B V V B B B V V V V B V V B B B V V V V B V V B B B V V V V B V V B B B V V V V B V V B B B V V V V B V V B B B V V V V", "substrate_atoms": 120, "positions_from_the_learned_potential_A": [[-4.07, -4.28, 6.65], [-2.04, -5.68, 6.66], [-2.04, -1.08, 6.8], [-2.04, -3.47, 7.8], [-4.07, -1.93, 7.85], [-2.03, -5.78, 9.15], [-4.06, -3.76, 9.39], [-2.03, -1.79, 9.64], [-4.06, -5.64, 10.85], [-2.03, -4.03, 10.88], [-4.06, -0.39, 12.14], [-2.03, -1.84, 12.17], [-4.06, -3.28, 12.19], [-4.06, -5.62, 13.44], [-2.03, -3.98, 13.51], [-2.03, -1.9, 14.76], [-2.03, -5.85, 14.97], [-4.06, -3.84, 15.19], [-4.06, -1.76, 16.43], [-2.03, -0.12, 16.5], [-1.99, -2.37, 17.67], [-4.1, -3.91, 17.89], [-2.14, -5.51, 17.89], [-3.8, -1.68, 19.11], [-1.79, -0.06, 19.33], [-2.94, -5.8, 21.15], [-1.36, -3.68, 19.87], [-0.91, -7.49, 21.77], [-0.85, -4.93, 21.89], [-3.12, -2.93, 21.35], [-2.04, -10.25, 6.65], [-0.01, -11.64, 6.66], [-0.01, -7.05, 6.8], [-0.0, -9.44, 7.8], [-2.04, -7.89, 7.85], [-0.0, -11.75, 9.15], [-2.03, -9.72, 9.39], [-0.0, -7.75, 9.64], [-2.03, -11.61, 10.85], [-0.0, -10.0, 10.88], [-2.03, -6.36, 12.14], [0.0, -7.8, 12.17], [-2.03, -9.25, 12.19], [-2.03, -11.58, 13.44], [-0.0, -9.94, 13.51], [0.0, -7.86, 14.76], [-0.0, -11.82, 14.97], [-2.03, -9.81, 15.19], [-2.03, -7.73, 16.43], [-0.0, -6.09, 16.5], [-0.04, -8.34, 17.67], [-1.97, -9.87, 17.72], [-8.02, -11.47, 17.88], [-2.25, -7.69, 19.42], [-0.24, -6.03, 19.34], [-3.41, -10.02, 19.64], [-0.65, -9.65, 19.87], [-1.1, -1.53, 21.77], [-1.16, -10.89, 21.89], [-2.7, -9.06, 21.64], [-0.01, -4.28, 6.65], [-6.1, -5.68, 6.66], [-6.1, -1.08, 6.8], [-6.1, -3.47, 7.8], [-0.0, -1.93, 7.85], [-6.09, -5.78, 9.15], [-0.0, -3.76, 9.39], [-6.1, -1.79, 9.64], [-0.0, -5.64, 10.85], [-6.09, -4.03, 10.88], [-0.0, -0.39, 12.14], [-6.09, -1.84, 12.17], [-8.12, -3.28, 12.19], [-8.12, -5.62, 13.44], [-6.09, -3.98, 13.51], [-6.09, -1.9, 14.76], [-6.09, -5.85, 14.97], [0.0, -3.84, 15.19], [-0.0, -1.76, 16.43], [-6.09, -0.12, 16.5], [-6.04, -2.3, 17.77], [-0.06, -3.91, 17.72], [-6.14, -5.45, 17.63], [-7.89, -1.72, 19.42], [-5.81, -0.1, 19.16], [-6.73, -4.05, 19.63], [-5.48, -1.87, 20.92], [-6.78, -6.2, 21.24], [-4.99, -4.46, 21.16], [-7.43, -3.1, 21.64], [-6.1, -10.25, 6.65], [-4.07, -11.64, 6.66], [-4.07, -7.05, 6.8], [-4.07, -9.44, 7.8], [-6.1, -7.89, 7.85], [-4.06, -11.75, 9.15], [-6.09, -9.72, 9.39], [-4.07, -7.75, 9.64], [-6.09, -11.61, 10.85], [-4.06, -10.0, 10.88], [-6.09, -6.36, 12.14], [-4.06, -7.8, 12.17], [-6.09, -9.25, 12.19], [-6.09, -11.58, 13.44], [-4.06, -9.94, 13.51], [-4.06, -7.86, 14.76], [-4.06, -11.82, 14.97], [-6.09, -9.81, 15.19], [-6.09, -7.73, 16.43], [-4.06, -6.09, 16.5], [-4.11, -8.27, 17.78], [-6.06, -9.87, 17.89], [-4.02, -11.4, 17.62], [-6.35, -7.66, 19.12], [-4.34, -6.07, 19.16], [-7.21, -11.76, 21.15], [-4.66, -7.84, 20.92], [-3.36, -0.24, 21.24], [-5.15, -10.43, 21.16], [-7.02, -8.9, 21.36], [-5.07, -1.59, 34.31], [-6.49, -3.08, 33.64], [-3.65, -3.08, 33.64], [-0.11, -1.58, 33.49], [-1.9, -1.59, 33.48], [-5.07, -1.58, 32.63], [-1.01, -3.08, 32.22], [-3.05, -1.59, 31.58], [-7.09, -1.59, 31.58], [-5.07, -3.08, 30.99], [-1.01, -1.58, 30.48], [-2.46, -3.08, 29.57], [-7.68, -3.08, 29.57], [-4.17, -1.58, 29.57], [-5.97, -1.58, 29.57], [-1.01, -1.58, 28.69], [-5.07, -3.08, 28.16], [-7.11, -1.59, 27.57], [-3.03, -1.59, 27.57], [-1.01, -3.08, 26.98], [-5.08, -1.58, 26.49], [-6.52, -3.08, 25.58], [-3.61, -3.07, 25.58], [-0.1, -1.59, 25.52], [-1.91, -1.6, 25.52], [-5.09, -1.57, 24.73], [-0.98, -3.08, 24.11], [-3.12, -1.58, 23.51], [-7.07, -1.53, 23.48], [-5.09, -3.06, 23.2], [-5.07, -4.57, 34.31], [-6.49, -6.06, 33.64], [-3.65, -6.06, 33.64], [-0.11, -4.57, 33.49], [-1.9, -4.57, 33.48], [-5.07, -4.57, 32.63], [-1.01, -6.06, 32.22], [-3.05, -4.57, 31.58], [-7.09, -4.57, 31.58], [-5.07, -6.06, 30.99], [-1.01, -4.57, 30.48], [-2.46, -6.06, 29.57], [-7.68, -6.06, 29.57], [-4.17, -4.57, 29.57], [-5.97, -4.57, 29.57], [-1.01, -4.57, 28.69], [-5.07, -6.06, 28.16], [-7.11, -4.57, 27.57], [-3.02, -4.57, 27.57], [-1.0, -6.06, 26.98], [-5.06, -4.57, 26.48], [-6.52, -6.06, 25.58], [-3.6, -6.06, 25.58], [-0.1, -4.56, 25.52], [-1.9, -4.56, 25.51], [-5.05, -4.57, 24.72], [-1.0, -6.07, 24.18], [-3.06, -4.51, 23.46], [-7.01, -4.63, 23.52], [-4.97, -6.07, 23.14], [-5.07, -7.55, 34.31], [-6.49, -9.04, 33.64], [-3.65, -9.04, 33.64], [-0.11, -7.55, 33.49], [-1.9, -7.55, 33.48], [-5.07, -7.55, 32.63], [-1.01, -9.04, 32.22], [-3.05, -7.55, 31.58], [-7.09, -7.55, 31.58], [-5.07, -9.04, 30.99], [-1.01, -7.55, 30.48], [-2.46, -9.04, 29.57], [-7.68, -9.04, 29.57], [-4.17, -7.55, 29.57], [-5.97, -7.55, 29.57], [-1.01, -7.55, 28.69], [-5.07, -9.04, 28.15], [-7.11, -7.55, 27.57], [-3.03, -7.55, 27.57], [-1.01, -9.04, 26.98], [-5.06, -7.55, 26.49], [-6.53, -9.04, 25.58], [-3.62, -9.05, 25.58], [-0.11, -7.56, 25.52], [-1.92, -7.56, 25.52], [-5.06, -7.54, 24.73], [-1.03, -9.04, 24.1], [-3.07, -7.49, 23.48], [-7.02, -7.54, 23.51], [-5.05, -9.03, 23.2], [-5.07, -10.53, 34.31], [-6.49, -0.09, 33.64], [-3.65, -0.09, 33.64], [-0.11, -10.53, 33.49], [-1.9, -10.54, 33.48], [-5.07, -10.53, 32.63], [-1.01, -0.09, 32.22], [-3.05, -10.54, 31.58], [-7.09, -10.54, 31.58], [-5.07, -0.09, 30.99], [-1.01, -10.53, 30.48], [-2.46, -0.09, 29.57], [-7.68, -0.09, 29.57], [-4.17, -10.53, 29.57], [-5.97, -10.53, 29.57], [-1.01, -10.53, 28.69], [-5.07, -0.09, 28.16], [-7.12, -10.53, 27.57], [-3.03, -10.54, 27.57], [-1.01, -0.09, 26.98], [-5.08, -10.53, 26.48], [-6.54, -0.09, 25.58], [-3.62, -0.09, 25.58], [-0.11, -10.52, 25.51], [-1.92, -10.53, 25.52], [-5.09, -10.54, 24.72], [-1.01, -0.1, 24.18], [-3.13, -10.6, 23.52], [-7.08, -10.48, 23.46], [-5.17, -0.1, 23.14]], "relaxed_positions_A": [[-4.07, -4.28, 6.65], [-2.04, -5.68, 6.66], [-2.04, -1.08, 6.8], [-2.04, -3.47, 7.8], [-4.07, -1.93, 7.85], [-2.03, -5.78, 9.15], [-4.06, -3.76, 9.39], [-2.03, -1.79, 9.64], [-4.06, -5.64, 10.85], [-2.03, -4.03, 10.88], [-4.06, -0.39, 12.14], [-2.03, -1.84, 12.17], [-4.06, -3.28, 12.19], [-4.06, -5.62, 13.44], [-2.03, -3.98, 13.51], [-2.03, -1.9, 14.76], [-2.03, -5.85, 14.97], [-4.06, -3.84, 15.19], [-4.06, -1.76, 16.43], [-2.03, -0.12, 16.5], [-1.99, -2.38, 17.71], [-4.15, -3.91, 17.85], [-2.16, -5.48, 17.92], [-3.82, -1.71, 19.13], [-1.84, -0.06, 19.27], [-2.94, -5.75, 21.19], [-1.26, -3.69, 19.94], [-0.94, -7.51, 21.81], [-0.88, -4.9, 22.0], [-3.08, -2.97, 21.42], [-2.04, -10.25, 6.65], [-0.01, -11.64, 6.66], [-0.01, -7.05, 6.8], [-0.0, -9.44, 7.8], [-2.04, -7.89, 7.85], [-0.0, -11.75, 9.15], [-2.03, -9.72, 9.39], [-0.0, -7.75, 9.64], [-2.03, -11.61, 10.85], [-0.0, -10.0, 10.88], [-2.03, -6.36, 12.14], [0.0, -7.8, 12.17], [-2.03, -9.25, 12.19], [-2.03, -11.58, 13.44], [0.0, -9.94, 13.51], [0.0, -7.86, 14.76], [0.0, -11.82, 14.97], [-2.03, -9.81, 15.19], [-2.03, -7.73, 16.43], [0.0, -6.09, 16.5], [-0.04, -8.34, 17.71], [-1.99, -9.87, 17.74], [-8.0, -11.44, 17.92], [-2.28, -7.65, 19.46], [-0.19, -6.03, 19.28], [-3.58, -9.98, 19.6], [-0.75, -9.66, 19.94], [-1.08, -1.54, 21.82], [-1.13, -10.86, 22.0], [-2.75, -9.09, 21.64], [-0.01, -4.28, 6.65], [-6.1, -5.68, 6.66], [-6.1, -1.08, 6.8], [-6.1, -3.47, 7.8], [-0.0, -1.93, 7.85], [-6.09, -5.78, 9.15], [-0.0, -3.76, 9.39], [-6.1, -1.79, 9.64], [-0.0, -5.64, 10.85], [-6.09, -4.03, 10.88], [0.0, -0.39, 12.14], [-6.09, -1.84, 12.17], [-8.12, -3.28, 12.19], [-8.12, -5.62, 13.44], [-6.09, -3.98, 13.51], [-6.09, -1.9, 14.76], [-6.09, -5.85, 14.97], [0.0, -3.84, 15.19], [0.0, -1.76, 16.43], [-6.09, -0.12, 16.5], [-6.03, -2.21, 17.79], [-0.04, -3.9, 17.74], [-6.15, -5.51, 17.64], [-7.87, -1.68, 19.46], [-5.76, -0.04, 19.24], [-6.57, -4.01, 19.6], [-5.44, -1.84, 21.0], [-6.84, -6.16, 21.27], [-5.01, -4.47, 21.28], [-7.4, -3.13, 21.64], [-6.1, -10.25, 6.65], [-4.07, -11.64, 6.66], [-4.07, -7.05, 6.8], [-4.07, -9.44, 7.8], [-6.1, -7.89, 7.85], [-4.06, -11.75, 9.15], [-6.09, -9.72, 9.39], [-4.07, -7.75, 9.64], [-6.09, -11.61, 10.85], [-4.06, -10.0, 10.88], [-6.09, -6.36, 12.14], [-4.06, -7.8, 12.17], [-6.09, -9.25, 12.19], [-6.09, -11.58, 13.44], [-4.06, -9.94, 13.51], [-4.06, -7.86, 14.76], [-4.06, -11.82, 14.97], [-6.09, -9.81, 15.19], [-6.09, -7.73, 16.43], [-4.06, -6.09, 16.5], [-4.12, -8.18, 17.79], [-6.01, -9.87, 17.85], [-4.01, -11.47, 17.64], [-6.34, -7.68, 19.14], [-4.39, -6.0, 19.24], [-7.2, -11.72, 21.2], [-4.71, -7.81, 21.0], [-3.3, -0.19, 21.27], [-5.13, -10.43, 21.29], [-7.06, -8.94, 21.42], [-5.07, -1.59, 34.41], [-6.49, -3.08, 33.74], [-3.65, -3.08, 33.74], [-0.11, -1.59, 33.59], [-1.9, -1.59, 33.59], [-5.07, -1.59, 32.73], [-1.01, -3.08, 32.33], [-3.05, -1.59, 31.68], [-7.09, -1.59, 31.68], [-5.07, -3.08, 31.09], [-1.01, -1.58, 30.58], [-2.46, -3.08, 29.67], [-7.68, -3.08, 29.67], [-4.17, -1.58, 29.67], [-5.97, -1.59, 29.67], [-1.01, -1.59, 28.79], [-5.07, -3.08, 28.24], [-7.11, -1.59, 27.66], [-3.03, -1.59, 27.66], [-1.01, -3.08, 27.07], [-5.08, -1.58, 26.58], [-6.52, -3.08, 25.67], [-3.62, -3.08, 25.67], [-0.1, -1.6, 25.61], [-1.91, -1.6, 25.6], [-5.08, -1.57, 24.82], [-0.99, -3.08, 24.18], [-3.12, -1.57, 23.59], [-7.05, -1.54, 23.57], [-5.08, -3.05, 23.28], [-5.07, -4.57, 34.41], [-6.49, -6.06, 33.74], [-3.65, -6.06, 33.74], [-0.11, -4.57, 33.59], [-1.9, -4.57, 33.59], [-5.07, -4.57, 32.73], [-1.01, -6.06, 32.33], [-3.05, -4.57, 31.68], [-7.09, -4.57, 31.68], [-5.07, -6.06, 31.09], [-1.01, -4.57, 30.58], [-2.46, -6.06, 29.67], [-7.68, -6.06, 29.67], [-4.17, -4.57, 29.67], [-5.97, -4.57, 29.67], [-1.01, -4.57, 28.79], [-5.07, -6.06, 28.25], [-7.11, -4.57, 27.66], [-3.03, -4.57, 27.66], [-1.01, -6.06, 27.08], [-5.07, -4.57, 26.57], [-6.52, -6.06, 25.67], [-3.6, -6.06, 25.68], [-0.1, -4.56, 25.6], [-1.9, -4.56, 25.6], [-5.05, -4.57, 24.81], [-1.01, -6.07, 24.27], [-3.08, -4.54, 23.57], [-7.0, -4.62, 23.6], [-5.0, -6.07, 23.23], [-5.07, -7.55, 34.41], [-6.49, -9.04, 33.74], [-3.65, -9.04, 33.74], [-0.11, -7.55, 33.59], [-1.9, -7.55, 33.59], [-5.07, -7.55, 32.73], [-1.01, -9.04, 32.33], [-3.05, -7.55, 31.68], [-7.09, -7.55, 31.68], [-5.07, -9.04, 31.09], [-1.01, -7.55, 30.58], [-2.46, -9.04, 29.67], [-7.68, -9.04, 29.67], [-4.17, -7.55, 29.67], [-5.97, -7.55, 29.67], [-1.01, -7.55, 28.79], [-5.07, -9.04, 28.24], [-7.11, -7.55, 27.66], [-3.03, -7.55, 27.66], [-1.01, -9.04, 27.07], [-5.06, -7.55, 26.58], [-6.53, -9.04, 25.67], [-3.62, -9.04, 25.67], [-0.11, -7.57, 25.6], [-1.91, -7.56, 25.61], [-5.06, -7.54, 24.82], [-1.03, -9.05, 24.18], [-3.09, -7.5, 23.57], [-7.02, -7.53, 23.59], [-5.06, -9.02, 23.28], [-5.07, -10.54, 34.41], [-6.49, -0.09, 33.74], [-3.65, -0.09, 33.74], [-0.11, -10.53, 33.59], [-1.9, -10.54, 33.59], [-5.07, -10.53, 32.73], [-1.01, -0.1, 32.33], [-3.05, -10.54, 31.68], [-7.09, -10.54, 31.68], [-5.07, -0.09, 31.09], [-1.01, -10.53, 30.58], [-2.46, -0.09, 29.67], [-7.68, -0.09, 29.67], [-4.17, -10.53, 29.67], [-5.97, -10.53, 29.67], [-1.01, -10.53, 28.79], [-5.07, -0.09, 28.25], [-7.11, -10.53, 27.66], [-3.03, -10.53, 27.66], [-1.01, -0.09, 27.08], [-5.08, -10.53, 26.57], [-6.54, -0.09, 25.68], [-3.62, -0.09, 25.67], [-0.11, -10.53, 25.6], [-1.92, -10.53, 25.6], [-5.09, -10.54, 24.81], [-1.01, -0.11, 24.27], [-3.14, -10.58, 23.6], [-7.06, -10.51, 23.58], [-5.14, -0.1, 23.23]], "largest_force_eV_per_A": 0.032}, "notes_on_the_results": {"warnings": ["The joined cell has rearranged, moving an atom of Al in CuAl by 2.3 Å, and another search could end elsewhere."]}, "run_times": ["structure search with the learned potential PET-MAD and D3 (240 atoms): 790 s on 16 vCPUs (AMD EPYC).", "r²SCAN+rVV10 relaxation of a slab in our DFT code, 7 runs (120 to 240 atoms): 82 to 1,731 s each on 16 vCPUs (AMD EPYC, Intel Xeon).", "r²SCAN+rVV10 single point of a slab in our DFT code, 3 runs (240 atoms): 493 to 506 s each on 60 vCPUs (AMD EPYC, Intel Xeon).", "r²SCAN+rVV10 single point of a slab in our DFT code, 4 runs (120 atoms): 145 to 247 s each on 16 vCPUs (AMD EPYC, Intel Xeon)."]}